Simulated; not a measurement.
{"formula": "CaBiCuS3", "space_group": "P2_1/m", "property": "Bader charges", "method": {"name": "r²SCAN, with Bader's analysis of the density", "program": "our DFT code", "known_error": "In our tests on over 100 crystals, our DFT code's and VASP's mean charges of an element differed by 0.01 e in the median, and by about 0.3 e at most, in perchlorates, where our DFT code's match a calculation with all the electrons."}, "notes": ["Sites are numbered by element in the order of the structure's list, and are given only where an element's atoms differ by 0.05 e or more.", "A Bader charge is not an oxidation state: in a salt it's usually smaller, and in an alloy it also counts how the atoms share the space.", "Our own script averages the atoms' charges, and gives any maximum of the density on a bond between two like atoms of a non-metal or metalloid to those atoms.", "The values leave out spin–orbit coupling.", "The remaining notes are on the crystal's structure and ground state.", "r²SCAN puts Cu's and Ag's filled d levels too high, so such a compound's gap is typically 0.6 to 1.1 eV too narrow, and can close.", "With spin–orbit coupling a gap in r²SCAN is usually too narrow, so it needn't be nearer the real one than the gap without."], "structure": {"cell": {"a": 8.256, "b": 3.881, "c": 8.512, "beta": 101.06}, "sites": [["Ca", "2e", 0.1717, 0.25, 0.2329], ["Bi", "2e", 0.6644, 0.25, 0.1734], ["Cu", "2e", 0.0818, 0.25, 0.5799], ["S", "2e", 0.099, 0.25, 0.8647], ["S", "2e", 0.5873, 0.25, 0.8367], ["S", "2e", 0.789, 0.25, 0.5041]], "relaxed_in": "r²SCAN", "starting_structure": "a calculated one from the Alexandria database"}, "values": {"mean_charges_e": {"Ca": 1.54, "Bi": 1.4, "Cu": 0.4, "S": -1.11}, "charges_of_unlike_sites_e": {"S1": -1.15, "S2": -1.12, "S3": -1.07}, "mean_basin_volumes_Å3": {"Ca": 13.9, "Bi": 21.1, "Cu": 12.8, "S": 28.4}}, "ground_state": {"method": "r²SCAN", "program": "our DFT code", "energy_above_hull_meV_per_atom": 57, "magnetic_order": "none"}, "run_times": {"this_property": ["Our DFT code, r²SCAN single point with Bader charges (12 atoms, 150 k-points): 31 s on 4 vCPUs (AMD EPYC)."]}}